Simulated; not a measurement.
{"formula": "MnFe2O4", "space_group": "Fd-3m", "property": "the elastic constants, and the bulk, shear and Young's moduli", "method": {"name": "small strains, starting from the crystal as relaxed in r²SCAN+D3", "program": "our DFT code", "run_in": "r²SCAN+D3", "as_run": ["Our DFT code strained the relaxed crystal, in r²SCAN+D3."], "in_general": "The cell is strained slightly along each independent direction, its atoms are relaxed, and the elastic constants are read from the stresses, in the ground state's own method and magnetic order. The moduli are Hill's means for a dense polycrystal at 0 K. They say how a perfect crystal gives at first, and nothing of when it yields or breaks. Our DFT code, VASP or ABINIT gives the forces and stresses, and our own scripts fit the constants to them. Outside our DFT code they also relax the atoms, and they correct VASP's stress for its cutoff.", "caveats": ["The ground state's runs didn't search the filling of the open d or f shell, so a state of lower energy, perhaps with a gap, may have been missed.", "It is calculated as a normal spinel, with all the Mn on the tetrahedral sites. Real samples are partly inverted."]}, "notes": ["Our DFT code strained the relaxed crystal, in r²SCAN+D3."], "caution": "Some of these results are doubtful; see the notes after them.", "structure": {"origin_choice": 2, "cell": {"a": 8.436}, "sites": [["Mn", "8a", 0.125, 0.125, 0.125], ["Fe", "16d", 0.5, 0.5, 0.5], ["O", "32e", 0.259, 0.259, 0.259]], "relaxed_in": "r²SCAN+D3", "starting_structure": "a measured one from the Crystallography Open Database"}, "values": {"bulk_modulus_in_GPa": 174, "shear_modulus_in_GPa": 61, "Young's_modulus_in_GPa": 165}, "notes_on_the_results": {"notes": ["Elastic constants in GPa (atoms relaxed under strains of about 2%): C₁₁ = 228, C₁₂ = 147, C₄₄ = 81.2.", "A polycrystal, by Hill's mean: bulk modulus 174 GPa, shear modulus 61.5 GPa, Young's modulus 165 GPa, Poisson's ratio 0.34."], "on_the_method": {"caveats": ["D3's coefficients change steeply with this crystal's size, which may have given it a false cell, energy, modulus or magnetic order."]}}, "run_times": {"this_calculation": ["Our DFT code, r²SCAN+D3 relaxation in a fixed cell for the elastic constants, 3 runs (14 atoms, 12×12×12 k-mesh, spin-polarised): from 20 s (1 step) to 4.6 min (5 steps) on 16 vCPUs (AMD EPYC), summing to 7.9 min."]}}